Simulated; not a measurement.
{"formula": "Na2AcNpO6", "space_group": "P2_1/c", "property": "relaxed structure and formation energy", "method": {"name": "r²SCAN", "program": "dft", "known_error": "On compounds of Pa to Cm in our tests, with or without rVV10, it missed over 50 measured formation enthalpies by 0.07 to 0.08 eV per atom and 147 volumes by 2.2% on average."}, "notes": ["A learned potential took the relaxation's first steps, and DFT finished it. No distortion of lower symmetry was looked for, except any that an order of spins or orbitals brings, so the crystal may be unstable against one.", "The values with spin–orbit coupling rest on a further run, with no atom moved. All the others leave it out. With Pa to Cm we haven't tested the coupling's effect on the formation energy against measurement, and it can differ much between functionals and between programs.", "The hull is built from a list of measured and predicted phases of these elements, in the same method. Most of those were relaxed by a learned potential and then loosely by DFT, which in a few left the potential's cell as it was.", "In our tests the cohesive energies of Th to Cm missed by up to 1 eV per atom.", "A label such as O1 counts that element's sites, in the structure's order.", "The formation energy is relative to bcc Na, fcc Ac, α-Np and O₂ molecules.", "Our list of phases has no other structure of this formula, so none was compared.", "Actinium and neptunium have no stable isotopes, so this crystal is radioactive.", "Where empty 5f levels set the gap, that in r²SCAN can be far narrower than a hybrid functional's, and we haven't tested it against measurement.", "With spin–orbit coupling a gap in r²SCAN is usually too narrow, so it needn't be nearer the real one than the gap without."], "structure": {"cell": {"a": 5.83, "b": 6.105, "c": 10.24, "beta": 124.34}, "sites": [["Na", "4e", 0.2332, 0.0379, 0.7338], ["Ac", "2a", 0, 0, 0], ["Np", "2d", 0.5, 0, 0.5], ["O", "4e", 0.1635, 0.1573, 0.4571], ["O", "4e", 0.2684, 0.7235, 0.419], ["O", "4e", 0.3939, 0.079, 0.2796]], "relaxed_in": "r²SCAN", "before_relaxation": {"source": "a calculated one from the Alexandria database", "space_group": "P2_1/c", "cell": {"a": 5.914, "b": 6.137, "c": 10.391, "beta": 124.54}, "sites": [["Na", "4e", 0.2387, 0.0354, 0.7386], ["Ac", "2a", 0, 0, 0], ["Np", "2d", 0.5, 0, 0.5], ["O", "4e", 0.1638, 0.161, 0.4545], ["O", "4e", 0.2747, 0.7209, 0.4278], ["O", "4e", 0.3865, 0.0674, 0.2778]]}}, "values": {"formation_energy_eV_per_atom": -2.756, "energy_above_hull_meV_per_atom": 47, "cohesive_energy_eV_per_atom": 5.46, "band_gap_eV": 1.39, "gap_is_direct": true, "least_direct_gap_eV": 1.39, "density_g_per_cm3": 6.69, "volume_Å3_per_atom": 15.05, "magnetic_order": "none", "formation_energy_with_spin_orbit_eV_per_atom": -2.796, "band_gap_with_spin_orbit_eV": 0.92, "least_direct_gap_with_spin_orbit_eV": 0.96, "dimensions_of_bonding": 3, "is_polar": false, "nearest_neighbours_Å": {"Np–O": 2.0, "Na–O": 2.34, "Ac–O": 2.44}, "neighbours": {"Na": "7 O at 2.34 to 3.15 Å [1 more O at 3.27 Å]", "Ac": "6 O (2 at 2.44, 2 at 2.51 and 2 at 2.54 Å) [AcO₆ octahedron, angles 81 to 99°]", "Np": "6 O (2 at 2.00, 2 at 2.02 and 2 at 2.03 Å) [NpO₆ octahedron]", "O1": "1 Np at 2.00 Å, 3 Na (1 at 2.34, 1 at 2.73 and 1 at 3.15 Å) and 1 Ac at 2.44 Å", "O2": "1 Np at 2.02 Å, 2 Na at 2.40 and 2.82 Å and 1 Ac at 2.54 Å", "O3": "1 Np at 2.03 Å, 2 Na at 2.36 and 2.46 Å and 1 Ac at 2.51 Å"}, "shortest_distances_of_other_pairs_Å": {"Na–Ac": 3.44, "Na–Np": 3.52, "Na–Na": 3.98}, "lowest_mixture_of_other_formulas": [{"formula": "Na2NpO4", "space_group": "Pbam", "share_of_atoms": 0.506, "formation_energy_eV_per_atom": -2.678, "structure_is_by_analogy": true}, {"formula": "Ac6NpO12", "space_group": "R-3", "share_of_atoms": 0.317, "formation_energy_eV_per_atom": -3.617, "structure_is_from": "Alexandria"}, {"formula": "Na5NpO6", "space_group": "C2/m", "share_of_atoms": 0.133, "formation_energy_eV_per_atom": -2.271, "structure_is_from": "the Materials Project"}, {"formula": "O2", "space_group": "C2/m", "share_of_atoms": 0.044, "formation_energy_eV_per_atom": -0.028, "structure_is_from": "the Materials Project"}], "energy_above_that_mixture_meV_per_atom": 47}, "notes_on_the_results": {"notes": ["Through its 7 O, Na shares a face with 1 Ac, edges with 3 Na, 1 Ac and 3 Np, and corners with 4 Na, 2 Ac and 1 Np. Through its 6 O, Ac shares faces with 2 Na, edges with 2 Na, and corners with 4 Na and 6 Np. Through its 6 O, Np shares edges with 6 Na, and corners with 2 Na and 6 Ac.", "No moments survive from a start with parallel spins.", "The band gap is direct, at Γ."]}, "run_times": {"relaxation_and_ground_state": ["The learned potential PET-OMat, first guess at the structure, which DFT may not use (20 atoms): 10 s on 4 vCPUs (Intel Xeon).", "r²SCAN single point, 2 runs (20 atoms): 15 s (24 k-points) and 1.8 min (36 k-points, spin-polarised) on 4 vCPUs (Intel Xeon).", "r²SCAN single point, 2 runs (20 atoms): 15 s (140 k-points) and 78 s (36 k-points, spin-polarised) on 16 vCPUs (Intel Xeon).", "r²SCAN relaxation (20 atoms, 36 k-points, 10 steps): 71 s on 16 vCPUs (Intel Xeon).", "r²SCAN single point with band energies, 2 runs (20 atoms, 36 k-points): 9 s (bands at 27 k-points) and 24 s (bands at 97 k-points) on 16 vCPUs (Intel Xeon).", "r²SCAN+SOC single point with band energies, 2 runs (20 atoms, 24 k-points): 55 s (bands at 12 k-points) and 13 min (with a search for the band edges over many further k-points) on 16 vCPUs (Intel Xeon).", "Together these used 4.8 vCPU-hours."]}}